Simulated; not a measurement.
{"property": "core-level binding energies and their shifts (XPS)", "surface": "4H-SiC(0001), with one OH on each top Si atom", "species": "What this step leaves on the surface.", "step": "First ligand exchange, on 4H-SiC(0001), with one OH on each top Si atom: HfCl₄ binds at O–H and loses Cl as HCl", "equation": "O–H* + HfCl₄ → O–HfCl₃* + HCl", "notation": "A star marks what is bound to the surface.", "molecules": ["HfCl₄, hafnium tetrachloride", "HCl, hydrogen chloride"], "structure_from": "r²SCAN+rVV10 in our DFT code relaxed it, after a search with a learned potential. In that functional the step's energy is -1.04 eV, where a negative one is downhill. That doesn't show that the step occurs, and the product may have lower forms.", "series": ["Core levels after a step on several surfaces: HfCl₄ binds at X–H and loses Cl as HCl, changing the surface", "Core levels after a step on 4H-SiC(0001), with one OH on each top Si atom: MCl₄ binds at O–H and loses Cl as HCl, changing the central atom M", "Core levels after a step on 4H-SiC(0001), with one OH on each top Si atom: HfL₄ binds at O–H and loses L as HL, changing the ligand L"], "slab": "The slab was cut from the bulk crystal, with 4 bilayers and an H-capped back. The lowest bilayer and its H are held. The best arrangements from annealing with the learned potential PET-MAD-S were at most 0.01 eV lower in DFT. Here its cell has 48 C, 48 Si, 12 O, 23 H, Hf and 3 Cl in all, on 0.98 nm², which makes 1.02 of the added species per nm². The full, ordered layer is an idealised ending. It ends on a hexagonally stacked bilayer, which is one of this polytype's two sorts of terrace.", "definition": "A binding energy is the energy that takes one electron out of that atom's core shell, with the other electrons relaxed and the nuclei held, as in the main line of an X-ray photoelectron spectrum (XPS). It counts from the clean face's vacuum level, with the substrate's own lines held where they are on the clean face, as spectra are aligned in practice. A measured spectrum counts from the sample's Fermi level, and so lies several eV lower, so it's the distances between the lines here, the substrate's included, that compare with one. A shift is this line less the other, so that a positive one is a higher binding energy. Its initial-state part is the change in the depth of the shell's Kohn–Sham level without a hole, and its final-state part is the rest, which is negative where the hole is better screened. Satellites, multiplets and vibrations are left out.", "method": "Plane-wave PAW DFT in VASP 6.6.1, in r²SCAN, HSE06 and PBEsol, all on that one structure, with a cutoff of 450 eV, real-space projectors, Gaussian smearing of 0.05 eV, the Γ point, and the Coulomb kernel cut off across the vacuum. The PAW files are C, Si_GW, O, H, Hf_sv_GW and Cl_GW. Each energy is the difference of two self-consistent total energies, with and without the hole (ΔSCF). The hole is spherical and has no spin, and the rest of the core is frozen. The runs have no spin. The electron leaves the slab. Our own classical correction turns the thin slab, with a hole in every cell, into a thick solid with one hole. It treats the hole as a charge in a layered dielectric (after Komsa and Pasquarello, Phys. Rev. Lett. 110, 095505, 2013), whose permittivity is the slab's own answer to a field in r²SCAN. With a hole the bands' fillings are held, with few or no empty bands, so VASP's warnings of too few bands and of their order are expected. The energy is minimised until a step gains under 3 meV, or for at most 16 steps (twice, if those still gain over 30), in PBEsol from the ground state's orbitals, and then in each other functional from the last one's. That aims at the state which grows out of the ground state, though where the hole pulls an empty level down, electrons can drift into it. Charges are Bader's, from critic2, and count the hole's own. They're only a rough guide to a shift, since a hole makes its atom's basin swell, and the border between two atoms of one element moves easily. So a species' gain of Bader electrons overstates what the hole draws from the slab, most of all where its atom is bonded to the surface. A bond here is a distance within about 0.4 Å of the sum of two covalent radii.", "scale": "The calculation gives only differences, so each functional is made to match one measured line of each element, which no shift depends on: Hf 4f7/2 at 14.2 eV from the Fermi level in hafnium (as given by the X-Ray Data Booklet), with HSE06 made to match r²SCAN on HfCl4 gas instead; Cl 2p3/2 at 207.39 eV in HCl gas (as given by Beach, 1985); O 1s at 539.9 eV in H2O gas (as given by Ozaki et al., 2016); C 1s at 290.84 eV in CH4 gas (as given by Wang and Chong, 2025); Si 2p3/2 at 107.1 eV in SiH4 gas (our estimate from the 107.3 eV that Ozaki et al., 2016 give for Si 2p, which we take for the doublet's centre). ", "known_errors": "Our lab check was on bare and ended faces of Si, Ge, diamond and SiC, small organic molecules on Si and Ge, and bare III–V faces. r²SCAN missed 31 measured shifts between two lines of one element in one sample by 0.12 eV on average, or 25% of their mean size (HSE06 by 0.12 eV and PBEsol by 0.14 eV), and by 0.6 at most, and had the right sign in 24 of the 25 of 0.2 eV or more. It missed 6 distances between lines of unlike elements by 0.17 eV on average, or 0.06% (HSE06 by 0.16 eV and PBEsol by 0.24 eV), and by 0.3 at most. In a change of those from one species or surface to another it missed by 0.23 eV, or 25% of the changes' mean size. That met our own marks. It had no case like this one, with such a species on this sort of substrate, so these values' errors may be larger. A transition metal's own line in a compound is less sure: r²SCAN missed 6 measured shifts of Ti, Cr, Fe and Co between gases by 0.45 eV on average, or 18% (HSE06 by 0.30 eV). The scale of Hf is set in a metallic crystal, and carries over to other materials less well. On such scales r²SCAN's binding energies of gases were off from measurements by -0.1 to +0.1 eV for Sn, -1.2 to -0.3 eV for Ti, -1.1 to -0.3 eV for Cr, +0.3 to +0.4 eV for Fe and +0.2 to +0.9 eV for Co (at most 0.3%), and no other element was tested. A distance between such a line and another element's has that error too, and shifts between like compounds should be surer. On the molecules by which we chose the PAW files, r²SCAN's shifts differed on average from those of all-electron PySCF, whose whole core relaxes, by 0.04 eV for Hf (2%; 3 molecules; 0.25 eV in the final-state part alone), 0.09 eV for Cl (3%; 7 molecules; 0.03 eV in the final-state part alone), 0.03 eV for O (2%; 8 molecules; 0.05 eV in the final-state part alone), 0.05 eV for C (1%; 10 molecules; 0.03 eV in the final-state part alone) and 0.18 eV for Si (7%; 6 molecules; 0.11 eV in the final-state part alone). In tests on a few insulators and semiconductors, a line moved by 0.03 eV on average and 0.16 at most with the holes twice as far apart, at the same coverage (21 holes, in PBEsol); by 0.03 eV on average and 0.10 at most with a thicker slab (9 holes, in PBEsol); by 0.01 eV on average and 0.08 at most with a finer k-mesh (15 holes, in PBEsol); by 0.03 eV on average and 0.13 at most with a cutoff of 600 eV and exact projectors (9 holes, in r²SCAN). Between our thin slabs of one compound, the distance of the substrate's own lines from each other varies by up to about 0.4 eV (0.7 in SrTiO₃). No shift of a surface species from a free molecule was checked against measurements, and such a one also has the error of the face's vacuum level. The lines are for this coverage, and include the field of the species in the other cells. In three PBEsol tests outside metals, a quarter of the coverage moved a line by 0.14 to 0.37 eV, or 14 to 27% of the species' change to the vacuum level. A line also depends on its structure: bonds 0.02 Å shorter moved one molecule's Hf 4f by 0.22 eV.", "substrate": {"about": "Its own lines are of a hole on one atom near the clean slab's middle, which is only 6 Å under its outermost atoms, moved by their initial-state shifts to the mean of that element's atoms there.", "binding_energy_eV": {"Si 2p3/2": {"r²SCAN": 105.33, "HSE06": 105.47, "PBEsol": 105.29}, "C 1s": {"r²SCAN": 287.65, "HSE06": 287.85, "PBEsol": 287.87}}, "electronic_permittivity_in_the_slab's_middle_in_r²SCAN": 6.5, "change_of_the_vacuum_level_from_the_clean_face's_in_r²SCAN_eV": 1.32}, "lines": [{"line": "Hf 4f7/2", "atom": "Hf1", "which_is": "Hf in Cl3Hf, bonded to 3 Cl, and to 3 O of the surface", "atoms_like_it_with_itself": 1, "bond_lengths_ang": {"Cl": [2.33, 2.38, 2.45], "surface O": [1.97, 2.28, 2.35]}, "height_over_the_clean_face's_outermost_heavy_atom_ang": 1.4, "binding_energy_eV": {"r²SCAN": 21.78, "HSE06": 21.8, "PBEsol": 21.35}, "shifts": [{"from": "free HfCl4's Hf bonded to 4 Cl", "eV": {"r²SCAN": -2.49, "HSE06": -2.47, "PBEsol": -2.54}, "initial-state_part_in_r²SCAN_eV": -1.29, "final-state_part_in_r²SCAN_eV": -1.2}], "in_r²SCAN": {"bader_charge_without_and_with_the_hole_e": [2.52, 2.57], "species'_gain_of_bader_electrons_with_the_hole": 0.35, "correction_for_the_hole's_images_already_included_eV": 3.75}}, {"line": "Cl 2p3/2", "atom": "Cl2", "which_is": "Cl in Cl3Hf, bonded to Hf", "atoms_like_it_with_itself": 3, "bond_lengths_ang": {"Hf": [2.33]}, "height_over_the_clean_face's_outermost_heavy_atom_ang": 2.8, "binding_energy_eV": {"r²SCAN": 203.27, "HSE06": 203.29, "PBEsol": 203.3}, "shifts": [{"from": "free HfCl4's Cl bonded to Hf", "eV": {"r²SCAN": -2.86, "HSE06": -2.86, "PBEsol": -2.84}, "initial-state_part_in_r²SCAN_eV": -1.75, "final-state_part_in_r²SCAN_eV": -1.11}], "in_r²SCAN": {"bader_charge_without_and_with_the_hole_e": [-0.6, 0.11], "species'_gain_of_bader_electrons_with_the_hole": 0.17, "range_of_the_like_atoms'_initial-state_shifts_from_this_one_eV": [-0.09, 0.23], "correction_for_the_hole's_images_already_included_eV": 3.92}}, {"line": "O 1s", "atom": "O3", "which_is": "surface O bonded to H and Si, and to Hf of the species", "atoms_like_it_with_itself": 2, "bond_lengths_ang": {"H": [0.97], "Si": [1.69], "species Hf": [2.35]}, "height_over_the_clean_face's_outermost_heavy_atom_ang": 0.0, "binding_energy_eV": {"r²SCAN": 537.6, "HSE06": 537.6, "PBEsol": 537.48}, "in_r²SCAN": {"bader_charge_without_and_with_the_hole_e": [-1.49, -0.91], "range_of_the_like_atoms'_initial-state_shifts_from_this_one_eV": [0.0, 0.15], "correction_for_the_hole's_images_already_included_eV": 3.43}}, {"line": "O 1s", "atom": "O4", "which_is": "surface O bonded to Si, and to Hf of the species", "atoms_like_it_with_itself": 1, "bond_lengths_ang": {"Si": [1.62], "species Hf": [1.97]}, "height_over_the_clean_face's_outermost_heavy_atom_ang": 0.0, "binding_energy_eV": {"r²SCAN": 535.3, "HSE06": 535.28, "PBEsol": 535.35}, "in_r²SCAN": {"bader_charge_without_and_with_the_hole_e": [-1.44, -0.85], "correction_for_the_hole's_images_already_included_eV": 3.48}}], "agreement_of_the_functionals": {"shifts_whose_sign_they_agree_on": 2, "shifts_whose_sign_they_disagree_on": 0, "their_mean_span": "0.04 eV, or 2% of the shifts' mean size"}, "clean_face's_top_atoms'_binding_energies_in_r²SCAN_eV": ["O bonded to H and Si, 0.0 Å deep: 536.83"], "structure": {"about": "In Å, with z along the outward normal. The atoms with lines are numbered, and the rest of the species and the slab's nearest atoms follow.", "cell_ang": [[10.652, 0.0, 0.0], [-5.326, 9.225, 0.0], [0.0, 0.0, 24.0]], "atoms": ["Hf1 0.00 0.00 0.00", "Cl2 -1.05 1.58 1.35", "O3 0.76 -1.69 -1.44", "O4 0.75 1.11 -1.45", "Cl -1.08 -1.95 1.02", "Cl 2.06 -0.28 1.15", "H 1.10 -2.49 -1.00", "Si 0.81 1.29 -3.06", "Si 0.82 -1.77 -3.13", "H -1.61 -2.86 -0.79", "H 3.08 -0.27 -0.78", "O -1.75 -0.27 -1.44", "C -0.07 -0.24 -3.72", "H -2.50 -6.27 -0.94", "H -2.59 -0.56 -1.03", "C 2.59 1.30 -3.68", "C -0.07 -3.30 -3.71", "C 2.60 -1.76 -3.69", "C -0.06 2.84 -3.67", "H -2.63 2.62 -0.99", "O -1.95 -3.48 -1.47", "O 3.40 -3.26 -1.43", "O 0.85 -4.78 -1.44", "O 3.78 -0.25 -1.46", "O -1.82 2.90 -1.44", "O 0.87 4.31 -1.43", "Si -1.84 -0.23 -3.14", "O -1.68 -6.39 -1.44", "Si 3.51 -0.23 -3.08", "H 0.02 -5.06 -1.03"]}, "run_times": ["the ground state of a slab in VASP, in PBEsol and then r²SCAN and then HSE06, with its answer to a field (135 atoms): 1,536 s on 16 vCPUs (AMD EPYC).", "a core hole of a slab in VASP, in PBEsol and then r²SCAN and then HSE06, 4 runs (135 atoms): 570 to 935 s each on 16 vCPUs (AMD EPYC, Intel Xeon)."]}